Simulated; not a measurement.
{"formula": "Ag3TiF7", "space_group": "R3m", "property": "Pockels effect", "method": {"name": "r²SCAN perturbation theory for χ⁽²⁾, the Raman tensors, the Born charges and the vibrations at Γ, in a clamped cell at 0 K and at low optical frequency", "program": "The DFT code, with our own scripts for combining those by Veithen, Gonze and Ghosez's formula", "known_error": "In our tests on ten bulk crystals with gaps over 1.5 eV in r²SCAN, a main entry was typically 16% from the measured one and 0.6 to 1.3 times it, but three or four times off against films of AlN and GaN, and other entries were rougher."}, "notes": ["r is in Voigt's notation, with x along a and z along c. Symmetry gives the entries that aren't listed, and all change sign in the inverted crystal.", "Each largest value is over all polarisations of the light and directions of the field. The field's sense, which isn't given, is the one that makes r positive, and its parts' signs follow that.", "A field E changes the refractive index n by −n³rE/2.", "The remaining notes are on the crystal's structure and ground state.", "r²SCAN puts Cu's and Ag's filled d levels too high, so such a compound's gap is typically 1 to 2 eV too narrow, and can close."], "values": {"largest_r_pm_per_V": 4.54, "largest_n3r_pm_per_V": 29.1, "largest_n3r_over_the_permittivity_along_the_field_pm_per_V": 2.92, "of_the_largest_r": {"light_polarised": "at θ = 57° from z and φ = 30° from x", "field": "at θ = 87° from z and φ = 30° from x", "electrons_part_pm_per_V": -0.09, "ions_part_pm_per_V": 4.63, "clamped_permittivity_along_the_field": 9.98, "vibrations_that_give_most": [{"frequency_cm-1": 143, "part_pm_per_V": 1.23, "kinetic_energy": "49% on F and 46% on Ag"}, {"frequency_cm-1": 87, "part_pm_per_V": 0.97, "kinetic_energy": "69% on F and 30% on Ag"}, {"frequency_cm-1": 120, "part_pm_per_V": 0.85, "kinetic_energy": "86% on F and 13% on Ag"}]}, "r_pm_per_V": {"r51": -3.06, "r22": 2.46, "r33": 1.7, "r13": -1.12}, "electrons_parts_pm_per_V": {"r51": 0.21, "r22": 0.19, "r33": 0.96, "r13": 0.21}, "ions_parts_pm_per_V": {"r51": -3.27, "r22": 2.27, "r33": 0.74, "r13": -1.32}, "refractive_indices_for_light_polarised": {"across c": 1.871, "along c": 1.828}}, "structure": {"cell": {"a": 7.198, "c": 9.718}, "sites": [["Ag", "9b", 0.1387, 0.8613, 0], ["Ti", "3a", 0, 0, 0.6222], ["F", "3a", 0, 0, 0.4251], ["F", "9b", 0.1188, 0.8812, 0.7574], ["F", "9b", 0.1834, 0.8166, 0.2424]], "relaxed_in": "r²SCAN", "starting_structure": "a calculated one from the Alexandria database"}, "ground_state": {"method": "r²SCAN", "program": "dft", "energy_above_hull_meV_per_atom": 31, "magnetic_order": "none"}, "notes_on_the_results": {"notes": ["The electrons' response keeps r²SCAN's own gap, which is about 2.0 eV on its k-mesh, though a mesh can miss the band edges. The cell is clamped, as above its acoustic resonances, so the part that a piezoelectric strain adds is left out.", "The product n³r is largest for about the same light and field as r.", "The ratio of n³r to the clamped permittivity along the field is largest for about the same light and field as r."]}, "run_times": {"this_property": ["r²SCAN DFPT Raman tensors and χ⁽²⁾ with their ground state (11 atoms, 5×5×5 k-mesh, further k-points of its own for the field's response): 59 s on 16 vCPUs (Intel Xeon).", "r²SCAN DFPT Γ-point phonons, permittivity and Born charges with their ground state (11 atoms, 108 k-points, further k-points of its own for the field's response): 40 s on 16 vCPUs (Intel Xeon).", "Together these used 26 vCPU-minutes."]}}